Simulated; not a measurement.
{"subject": "a clean grain boundary", "material": "W (bcc)", "boundary": "Σ19 (532)[-111] symmetric tilt boundary", "method": "Plane-wave PAW DFT in our DFT code, at 0 K, without vibrations or spin–orbit coupling. The cell is a periodic bicrystal of 52 atoms, with two equivalent boundaries about 14 Å apart. r²SCAN relaxed its atoms (to 0.01 eV/Å, from a shaken start in place of the program's test for saddles) and its third vector, with the other two held at r²SCAN's bulk lattice. The boundary's energy is the bicrystal's excess over the perfect crystal, on the same k-points in the plane. The work of separation is the energy to part one boundary into two faces in the same repeat, so it has no plastic work and no larger reconstruction. The faces are as the cut leaves them, and may keep part of the boundary. r²SCAN relaxed the faces on a coarser mesh, and their energy is on the bicrystal's. The values in PBEsol and RPBE are single points on r²SCAN's structures, scaled evenly to each method's own bulk volume. The bicrystal's mesh has 108 k-points, a Gaussian smearing of 0.15 eV is extrapolated to none, and the smooth cutoff's middle is 450 eV in r²SCAN, 450 eV in PBEsol and 450 eV in RPBE. The search for lower electronic states was on for these energies.", "search": "Potentials only proposed the structures. 1,848 trials, many with annealing, varied the grains' slide and the boundary's number of atoms, in repeats of up to 2 coincidence cells. Most ran on the learned potential NEP89, and the learned potential PET-MAD ranked the best. The first two searches, which were independent, ended on the same energy. r²SCAN relaxed 2 candidates, and this is the lowest that ended soundly, or the simplest within 0.003 J/m² plus 0.7% of it. The cut is the weakest that the potential found among 26 flat and wavy ones, with the two weakest compared in r²SCAN.", "lab_check": "This sort missed its lab check, of clean boundaries in metals. The median of three of our higher-energy boundaries stood for a polycrystal. The energies were measured hot, and ours are at 0 K. Works of separation are unchecked.", "our_tests": "These are of samples from all our crystals. Of 62 boundaries searched again, about three times as long and from other seeds, 4 fell by 3 to 5% in energy and no other by over 1%. In 30, grains 1.7 times as thick changed the energy by 1.3% on average (at most 6.5%), and the excess volume by 0.03 Å (10% of its mean). Relaxing 13 again, with no symmetry and the program's own tolerances and test for saddles, left 12 within 0.5%, while one grain of the other transformed. On six, VASP's r²SCAN was within 3% of our DFT code's in the work of separation, and in the energy within 4%, or 0.003 J/m² for a twin of 0.02.", "geometry": {"relation": "The upper grain is the lower one turned by 180° about the boundary's normal.", "disorientation_deg": 46.8, "lower_grain's_directions": {"x": "[-111]", "y": "[1-78]"}, "r²SCAN_lattice_constants_A": [3.169, 3.169, 3.169], "in_series": ["symmetric tilt about [-111], at 46.8° (the tilt angle, which is 0° on (110))"]}, "boundary_energy_J_m2": {"r²SCAN": 2.298, "PBEsol": 2.2, "RPBE": 2.046}, "work_of_separation_J_m2": {"r²SCAN": 5.32, "PBEsol": 5.51, "RPBE": 4.62}, "agreement": "The methods agree on the sign of the boundary's energy, and span 11% of r²SCAN's value. The methods agree on the sign of the work of separation, and span 17% of r²SCAN's value.", "r²SCAN_plain_faces": {"about": "r²SCAN relaxed the perfect crystal's slab, 14 Å thick or more and in its smallest repeat, at the flat cut on this plane that the potential found weakest. Where the grains' planes differ, it's the mean of their two slabs. The work to those faces is the work of that cleaving less the boundary's energy.", "work_of_cleaving_the_perfect_crystal_J_m2": 7.62, "work_of_separation_to_those_faces_J_m2": 5.32}, "r²SCAN_form": {"about": "A bond joins atoms within 3.83 Å. An atom is disturbed if its nearest shells, of twelve or more atoms, lie, as a root mean square, over a tenth of the shortest bond from their places in either grain. A hole's radius is the distance from its middle to the nearest nucleus. Counts are for one boundary.", "excess_volume_A3_per_A2": 0.25, "repeat_in_coincidence_cells": 1, "repeat's_area_A2": 31.0, "the_boundary's_plane_is": "no mirror or glide plane", "disturbed_atoms_per_nm2": 29.1, "net_bonds_missing_per_nm2": 6.5, "bonds_cut_in_separation_per_nm2": 58.2, "shortest_distances_A": {"bicrystal": {"W–W": 2.53}, "bulk": {"W–W": 2.74}}, "roomiest_hole's_radius_A": {"bicrystal": 2.08, "bulk": 1.77}}, "r²SCAN_sites": {"about": "The 12 most disturbed of the boundary's unlike sites, and then the bulk's.", "columns": ["element", "height_over_the_boundary_A", "in_each_repeat", "bonds", "shortest_bond_A", "mean_bond_A", "voronoi_volume_A3", "bader_charge_e"], "rows": [["W", 0.34, 1, 13, 2.53, 2.92, 16.0, -0.06], ["W", 0.5, 1, 14, 2.73, 2.97, 16.8, 0.02], ["W", 0.88, 1, 14, 2.69, 3.08, 18.3, 0.03], ["W", -1.97, 1, 12, 2.53, 2.82, 15.6, -0.09], ["W", -0.91, 1, 13, 2.74, 2.98, 17.5, -0.05], ["W", 1.78, 1, 14, 2.66, 2.96, 16.0, 0.0], ["W", -2.53, 1, 15, 2.67, 3.11, 18.0, 0.05], ["W", -0.87, 1, 14, 2.66, 2.95, 15.8, -0.02], ["W", 2.05, 1, 13, 2.69, 2.92, 16.4, 0.01], ["W", -2.17, 1, 14, 2.71, 2.94, 16.2, 0.01], ["W", 2.74, 1, 14, 2.58, 2.93, 15.8, 0.0], ["W", -4.36, 1, 14, 2.56, 2.92, 15.7, 0.02], ["W", "bulk", null, 14, 2.74, 2.93, 15.9, 0.0]]}, "r²SCAN_other_forms": [{"repeat_in_coincidence_cells": 1, "boundary_energy_J_m2": 2.453, "excess_volume_A3_per_A2": 0.23}], "r²SCAN_structure": {"about": "The relaxed bicrystal, in Cartesian Å. One boundary lies at z = 13.61, and the other at about 0.", "cell": [[2.744, 0.0, 0.0], [-0.915, 11.279, 0.0], [0.0, 0.0, 27.227]], "atoms": ["W 2.28 0.49 0.34", "W 1.38 7.23 0.50", "W 1.29 2.97 0.88", "W 0.35 9.64 1.78", "W 0.38 5.22 2.05", "W 0.41 0.81 2.74", "W -0.53 7.55 3.17", "W 2.22 3.18 3.61", "W 1.28 9.95 4.25", "W 1.30 5.51 4.69", "W 1.30 1.08 5.23", "W 0.38 7.86 5.77", "W 0.39 3.46 6.23", "W -0.53 10.24 6.76", "W 2.22 5.81 7.32", "W 2.22 1.38 7.75", "W 1.31 8.15 8.39", "W 1.32 3.77 8.83", "W 0.38 10.53 9.25", "W 0.42 6.11 9.98", "W 0.40 1.68 10.25", "W -0.47 8.41 11.08", "W 2.24 4.02 11.44", "W 1.27 10.81 11.64", "W 1.40 6.32 12.70", "W 1.29 1.84 12.75", "W -0.45 10.78 13.96", "W 0.45 4.05 14.11", "W 0.54 8.31 14.49", "W 1.48 1.64 15.39", "W 1.45 6.06 15.66", "W 1.42 10.47 16.36", "W 2.36 3.73 16.79", "W -0.39 8.10 17.22", "W 0.55 1.33 17.87", "W 0.53 5.77 18.31", "W 0.53 10.20 18.84", "W 1.45 3.41 19.38", "W 1.44 7.82 19.84", "W 2.36 1.03 20.38", "W -0.39 5.46 20.93", "W -0.39 9.90 21.36", "W 0.52 3.13 22.00", "W 0.51 7.51 22.44", "W 1.45 0.75 22.87", "W 1.41 5.17 23.59", "W 1.43 9.60 23.86", "W 2.30 2.87 24.70", "W -0.41 7.26 25.05", "W 0.56 0.47 25.25", "W 0.43 4.96 26.32", "W 0.54 9.44 26.36"]}, "run_times": ["search for the boundary's low forms, on the learned potential NEP89 (in LAMMPS) and the learned potential PET-MAD, 2 runs: 286 to 407 s each on 16 vCPUs (AMD EPYC).", "r²SCAN relaxation of the bulk, in our DFT code (1 atoms): 18 s on 16 vCPUs (AMD EPYC).", "r²SCAN relaxation of one form of the boundary, with single points of it and of the perfect crystal, in our DFT code, 2 runs (50 to 52 atoms): 208 to 607 s each on 16 vCPUs (AMD EPYC, Intel Xeon).", "r²SCAN single points of the bicrystal and the perfect crystal, in our DFT code, 2 runs (50 to 52 atoms): 367 to 830 s each on 16 vCPUs (AMD EPYC, Intel Xeon 6975P-C).", "search for the weakest cut, on the learned potential PET-MAD (52 atoms): 42 s on 16 vCPUs (AMD EPYC).", "r²SCAN relaxation and single point of the cleaved cell, in our DFT code, 3 runs (28 to 52 atoms): 733 to 1,802 s each on 16 vCPUs (AMD EPYC 9755, AMD EPYC 9R45, Intel Xeon).", "PBEsol relaxation of the bulk, in our DFT code (1 atoms): 13 s on 16 vCPUs (AMD EPYC).", "PBEsol single points of the bicrystal and the perfect crystal, in our DFT code (52 atoms): 261 s on 16 vCPUs (AMD EPYC).", "PBEsol single point of the cleaved cell, in our DFT code (52 atoms): 463 s on 16 vCPUs (Intel Xeon).", "RPBE relaxation of the bulk, in our DFT code (1 atoms): 14 s on 16 vCPUs (AMD EPYC).", "RPBE single points of the bicrystal and the perfect crystal, in our DFT code (52 atoms): 349 s on 16 vCPUs (Intel Xeon).", "RPBE single point of the cleaved cell, in our DFT code (52 atoms): 798 s on 16 vCPUs (AMD EPYC 9755).", "search for the perfect crystal's weakest flat cut, on the learned potential PET-MAD (28 atoms): 18 s on 8 vCPUs (Intel Xeon)."]}